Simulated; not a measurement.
{"formula": "WMnRh6", "space_group": "P4/mmm", "property": "electric field gradients and quadrupole couplings", "method": {"name": "r²SCAN", "program": "dft", "known_error": "In our tests on 74 crystals, none a known magnet or with a U, 83 quadrupole couplings lay typically 10% from the measured ones, but small ones can be far off, and in four salts with nearly degenerate d orbitals Fe's Mössbauer splittings were mostly 1.6 to 3 times too large."}, "notes": ["The gradients are for atoms at rest. Vzz is the tensor's principal value of largest size. A coupling is the size of eQVzz/h, for the isotope's tabulated quadrupole moment Q (Stone, IAEA, INDC(NDS)-0833, 2021). A site's number counts its element's sites in the structure's order.", "Spin–orbit coupling is left out, which can move the gradients at and beside W. In our tests it moved some heavy elements' by next to nothing, and Bi's in Bi₂Se₃ by over half.", "We haven't compared a gradient at W with measurement, so the known error doesn't cover it.", "The gradients are those of the magnetic state, whose order, uneven filling of the orbitals or slight distortion can give a site a gradient or an asymmetry that the structure's symmetry forbids. Where it makes a site's atoms differ, the largest is given. An NQR line leaves out the hyperfine field of that order, which would split it.", "The remaining notes are on the crystal's structure and ground state.", "r²SCAN can give a metal moments that are too large, or that the real one lacks, and can choose the wrong order."], "caution": "Some of these results are doubtful; see the notes after them.", "values": {"sites": {"W": {"Vzz_1e21_V_per_m2": -3.6, "asymmetry": 0.0}, "Mn": {"Vzz_1e21_V_per_m2": -0.36, "asymmetry": 0.0, "Vzz_axis": "along c", "isotope": "55Mn", "quadrupole_coupling_size_MHz": 2.87, "highest_NQR_line_MHz": 0.86}, "Rh1": {"Vzz_1e21_V_per_m2": 1.67, "asymmetry": 0.36}, "Rh2": {"Vzz_1e21_V_per_m2": -1.81, "asymmetry": 0.32}}}, "structure": {"cell": {"a": 5.406, "c": 3.814}, "sites": [["W", "1a", 0, 0, 0], ["Mn", "1c", 0.5, 0.5, 0], ["Rh", "2f", 0, 0.5, 0], ["Rh", "4k", 0.2466, 0.2466, 0.5]], "relaxed_in": "r²SCAN", "starting_structure": "a calculated one from the Alexandria database"}, "ground_state": {"method": "r²SCAN", "program": "dft", "energy_above_hull_meV_per_atom": 0, "magnetic_order": "ferromagnetic"}, "notes_on_the_results": {"notes": ["By Löwdin's projections, Mn's d orbitals hold 5.49 electrons, and dxy + dx²−y² − (dxz + dyz)/2 − dz² is −0.03, with z along the axis of Vzz. These counts move charge from anions to cations, so they compare only between sites with like neighbours, and to about 0.03 electron. A positive imbalance makes Vzz more positive, but uneven p orbitals, which aren't counted, often outweigh it.", "At W, Rh1 and Rh2, a coarser mesh of k-points may change the gradient by up to a quarter, or by 0.04 × 10²¹ V/m² where it is small."]}, "run_times": {"this_property": ["r²SCAN single point with electric field gradients, 2 runs (8 atoms, spin-polarised): 41 s (1,584 k-points) and 1.9 min (3,564 k-points) on 16 vCPUs.", "r²SCAN single point (8 atoms, 896 k-points, spin-polarised): 1.9 min on 4 vCPUs (AMD EPYC).", "Together these used 49 vCPU-minutes."]}}